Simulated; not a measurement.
{"material": "amorphous Al₆₇La₃₃ oxide", "nominal_atomic_percent": {"Al": 26.8, "La": 13.2, "O": 60.0}, "how_its_cells_were_made": "The learned potential PET-MAD-S 1.6 cooled 6 melts of about 100 atoms (starting temperature 3400 to 3700 K) at 74 to 81 K/ps, with its pressure corrected to DFT's, to 45% of their starting temperature, and then to 300 K in a few ps. VASP, in r²SCAN+rVV10 without spin, then relaxed each glass's atoms and volume at 0 K. Springs kept the hot anions from pairing. So fast a quench leaves more disorder than a real glass has, and the composition may really crystallise or unmix.", "cells": 6, "density": {"method": "The volume that VASP's r²SCAN+rVV10 gave after the learned potential's quench.", "known_error": "It was 4% from the measured density (root mean square) in 45 oxide glasses and dense films.", "g_per_cm3": 4.43}, "thermal_conductivity": {"method": "Calculated by the harmonic theory of Allen and Feldman, in r²SCAN+rVV10 without spin, by our plane-wave PAW DFT code. That relaxed each cell's atoms again at its volume, to 0.003 eV/Å, and found its force constants by perturbation theory, at 500 eV and Γ. They were interpolated to 4×4×4 wavevectors, with the long-ranged forces of the Born charges. A mode's diffusivity sums its couplings to the others by the heat flux, and we gave that sum's delta function a Gaussian's standard deviation of 1.2 meV, which is four spacings of the lower half of the modes. The modes have Bose–Einstein statistics, and the structure is frozen at every temperature. Anharmonicity, the long free paths of sound waves, any electrons' heat and a film's interfaces are left out.", "known_error": "It usually reads low, and it failed its check on films. For about 55 bulk oxide glasses at room temperature, it gave a median 0.8 of the measured value, and 0.65 to 1.1 for eight in ten. About a quarter of those were measured as diffusivities, which we multiplied by our own heat capacities. For 19 oxide and nitride films the median was 0.8 too, but that range was 0.5 to 1.6, and it predicted the changes between one laboratory's films no better than assuming none. In–Zn and In–Ga–Zn oxides read 0.45 to 0.75, and no oxide of Hf or Zr could be checked. Other temperatures are nearly unchecked, and the cold values can be much lower still, as Si₃N₄'s was at 100 K.", "numerical_tests": "In tests on three to fourteen oxide cells each, other k-points, a higher cutoff or HSE06 moved the value at 300 K by under 2%. Twice the atoms moved Al₂O₃'s by 2%, and SiO₂'s by −1 ± 8%. VASP's force constants, with our own sum, agreed within 3% in two cells.", "cautions": ["Some of these results are doubtful; see the notes after them."], "at_300_k_w_per_m_k": 0.888, "its_standard_error_over_the_cells": 0.02, "by_cell_at_300_k_w_per_m_k": {"1": 0.844, "2": 0.889, "3": 0.92, "4": 0.984, "5": 0.848, "6": 0.843}, "thermal_diffusivity_at_300_k_mm2_per_s": 0.398, "by_temperature_w_per_m_k": {"100 K": 0.411, "150 K": 0.59, "200 K": 0.723, "250 K": 0.818, "300 K": 0.888, "400 K": 0.977, "500 K": 1.03, "600 K": 1.06}, "notes_on_the_results": {"cautions": ["In cell 3, some interpolated modes away from Γ are imaginary, and are left out."]}}, "minimum_thermal_conductivity": {"method": "Cahill and Pohl's formula, for comparison, with the speeds of sound from Voigt's averages of VASP's r²SCAN+rVV10 elastic constants. For those a learned potential proposed how the ions follow a strain.", "known_error": "For about 75 oxides and nitrides, the value at 300 K was a median 1.0 times the measured one, and 0.7 to 1.6 for eight in ten. Such cells' Young's moduli average about a fifth under the measured ones, so the speeds are probably a tenth low.", "longitudinal_and_transverse_speeds_km_per_s": [5.55, 2.88], "at_300_k_w_per_m_k": 0.99, "at_high_temperature_w_per_m_k": 1.1}, "thermodynamics": {"method": "Our harmonic sums over the same r²SCAN+rVV10 modes of our DFT code, at constant volume.", "known_error": "They weren't checked against measurements. They leave out anharmonicity, expansion, the glass transition and the configurational entropy.", "heat_capacity_j_per_g_k": {"100 K": 0.197, "150 K": 0.3, "200 K": 0.384, "250 K": 0.451, "300 K": 0.503, "400 K": 0.572, "500 K": 0.614, "600 K": 0.64}, "vibrational_entropy_at_300_k_j_per_k_and_mole_of_atoms": 18.0, "zero_point_energy_mev_per_atom": 77.5}, "vibrations": {"method": "Our sums over the same harmonic r²SCAN+rVV10 modes and Allen–Feldman diffusivities of our DFT code, with the cells pooled. A participation ratio is 1 where all atoms share a mode's energy equally.", "known_error": "They weren't checked against measurements. In four cells of various glasses, VASP's wavenumbers agreed within about 5 cm⁻¹ (root mean square). So small a cell describes the lowest band poorly, and overstates a localised mode's participation ratio.", "columns": ["per cent of the modes", "their mean diffusivity in mm²/s", "per cent of the conductivity at 300 K", "their mean participation ratio at Γ", "per cent of the infrared intensity at Γ, by the Born charges of every cell"], "by_wavenumber_per_cm": {"0 to 100": [8.3, 0.584, 17.1, 0.16, 1.6], "100 to 200": [15.7, 0.438, 23.3, 0.35, 7.9], "200 to 300": [15.0, 0.415, 19.6, 0.46, 9.4], "300 to 400": [14.1, 0.429, 17.1, 0.45, 11.7], "400 to 500": [11.1, 0.382, 10.5, 0.41, 12.3], "500 to 600": [8.8, 0.251, 4.6, 0.3, 9.8], "600 to 700": [9.2, 0.236, 3.6, 0.27, 17.3], "700 to 800": [9.1, 0.209, 2.5, 0.22, 16.6], "800 to 900": [6.6, 0.214, 1.5, 0.15, 10.2], "900 to 1000": [2.0, 0.117, 0.2, 0.06, 3.1], "1000 to 1100": [0.1, 0.015, 0.0, 0.02, 0.1]}}, "dielectric_response": {"method": "Perturbation theory in r²SCAN+rVV10 by our DFT code, on a shifted 2×2×2 mesh, with the ions' part from the harmonic modes at Γ. One soft mode can dominate that part in a cell, so these are medians over every cell.", "known_error": "These weren't themselves checked against measurements. In 356 oxide cells both constants were a median 2% above those of a method in VASP, whose static constant erred by about 25% against measured oxides. That one was 1.6 to 1.8 times too high for five of nine films with much La or Zr, and only 0.4 to 0.6 of the four highest measured constants, those of Nb₂O₅, SrTa₂O₆, LaLuO₃ and a bismuth borate.", "electronic_dielectric_constant": 3.33, "static_dielectric_constant": 14.5, "mean_born_charges_e": {"Al": 2.69, "La": 3.96, "O": -2.07}}, "run_times": ["r²SCAN+rVV10 relaxation, perturbation theory with a field and Allen–Feldman sums in our DFT code, 6 runs (100 atoms): 430 to 489 s each on 16 vCPUs (AMD EPYC)."]}